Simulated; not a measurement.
{"formula": "Na5Co2O5", "space_group": "C2/c", "property": "band gap", "method": {"name": "HSE06, without phonons or spin–orbit coupling", "program": "dft", "known_error": "In our tests on 44 magnetic insulators of 3d metals, HSE06 missed the measured gap, mostly an edge of absorption, by 0.7 eV on average, and was usually too wide."}, "notes": ["Excitations within a partly filled d shell can absorb light far below this gap.", "Coordinates of k are in the reciprocal axes of the conventional cell.", "The remaining notes are on the crystal's structure and ground state.", "r²SCAN+U can choose the wrong magnetic order, or give one to a crystal that really has none."], "structure": {"cell": {"a": 14.818, "b": 8.037, "c": 11.397, "beta": 105.24}, "sites": [["Na", "8f", 0.0125, 0.1104, 0.1243], ["Na", "8f", 0.1054, 0.1695, 0.789], ["Na", "8f", 0.106, 0.4049, 0.3111], ["Na", "8f", 0.162, 0.3322, 0.0374], ["Na", "8f", 0.1983, 0.0927, 0.5162], ["Co", "8f", 0.0509, 0.3637, 0.5567], ["Co", "8f", 0.2362, 0.1215, 0.269], ["O", "8f", 0.0046, 0.179, 0.9103], ["O", "8f", 0.0217, 0.4181, 0.108], ["O", "8f", 0.1255, 0.1122, 0.3093], ["O", "8f", 0.176, 0.3693, 0.5691], ["O", "8f", 0.2225, 0.37, 0.8666]], "relaxed_in": "r²SCAN+U (U = 2.3 eV on Co)", "starting_structure": "a calculated one from the Materials Project"}, "values": {"band_gap_eV": 2.97, "gap_type": "indirect", "valence_top_at": "Γ", "conduction_bottom_at": "zone-boundary point k = (0.5, 0.5, 0)", "least_direct_gap_eV": 3.03, "least_direct_gap_at": "zone-boundary point k = (1, 0, 0)", "sizes_of_the_largest_moments_within_atomic_spheres_μB": {"Co": 2.8, "O": 0.3}}, "ground_state": {"method": "r²SCAN+U", "program": "dft", "energy_above_hull_meV_per_atom": 4, "band_gap_eV": 1.89, "magnetic_order": "antiferromagnetic"}, "run_times": {"this_property": ["HSE06 single point with band energies (48 atoms, 15 k-points, bands at 6 k-points, spin-polarised): 2.2 min on 32 vCPUs (AMD EPYC)."]}}